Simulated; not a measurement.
{"material": "amorphous Si₉₂Ti₈ oxide", "nominal_atomic_percent": {"O": 66.67, "Si": 30.67, "Ti": 2.67}, "how_its_cells_were_made": "The learned potential PET-MAD-S 1.6 cooled 6 melts of about 100 atoms (starting temperature 4400 to 4500 K) at 97 to 99 K/ps, with its pressure corrected to DFT's, to 45% of their starting temperature, and then to 300 K in a few ps. VASP, in r²SCAN+rVV10 without spin, then relaxed each glass's atoms and volume at 0 K. Springs kept the hot anions from pairing. So fast a quench leaves more disorder than a real glass has, and the composition may really crystallise or unmix.", "cell": "Number 5 of 6. One cell's values scatter about the glass's.", "atoms_in_the_cell": {"O": 66, "Si": 31, "Ti": 2}, "structure": {"method": "A learned potential's quench, last relaxed in r²SCAN+rVV10 by our DFT code.", "cubic_cell_side_angstrom": 11.516, "positions_angstrom": {"O": [[5.91, 2.18, 3.2], [9.52, 0.86, 5.86], [5.69, 9.64, 0.12], [5.11, 4.41, 10.38], [0.52, 3.61, 4.54], [5.99, 7.1, 3.6], [2.69, 8.09, 8.32], [7.64, 2.35, 4.9], [10.87, 0.3, 8.0], [0.35, 9.47, 3.21], [10.18, 5.27, 1.02], [7.37, 8.78, 5.12], [4.9, 2.75, 5.28], [6.59, 4.5, 3.44], [8.04, 6.28, 4.99], [1.28, 7.74, 1.37], [2.34, 10.09, 4.74], [5.58, 3.07, 8.01], [3.92, 1.99, 9.99], [9.75, 7.95, 6.09], [10.62, 7.23, 2.73], [6.23, 0.16, 1.57], [7.77, 2.22, 1.19], [11.37, 10.48, 5.66], [2.56, 2.0, 4.41], [0.45, 4.15, 11.04], [0.56, 1.45, 6.0], [2.26, 3.97, 9.23], [7.63, 7.37, 7.42], [0.78, 8.07, 5.4], [3.36, 8.4, 11.44], [4.03, 10.06, 9.5], [0.27, 1.17, 3.41], [8.28, 10.34, 0.52], [7.26, 2.23, 10.08], [6.58, 6.68, 9.87], [5.38, 8.35, 8.23], [4.37, 0.21, 5.08], [2.43, 5.94, 11.21], [9.78, 3.5, 5.92], [11.01, 2.85, 1.63], [7.41, 4.54, 11.5], [0.18, 7.31, 7.83], [6.44, 4.37, 5.83], [3.71, 4.26, 7.01], [9.58, 3.16, 11.0], [8.1, 2.26, 7.53], [10.41, 10.82, 10.42], [3.42, 11.08, 0.21], [1.36, 1.16, 0.98], [5.47, 5.84, 7.7], [11.16, 5.72, 5.83], [3.2, 1.65, 6.99], [10.38, 0.27, 1.35], [2.93, 3.47, 0.18], [3.87, 9.91, 6.84], [0.97, 7.83, 10.3], [1.27, 0.46, 9.88], [9.97, 4.83, 3.61], [0.68, 9.77, 8.64], [8.18, 6.29, 2.4], [4.85, 9.28, 4.4], [6.82, 9.37, 2.55], [7.45, 4.48, 8.93], [10.61, 9.18, 0.94], [5.24, 2.41, 0.71]], "Si": [[11.5, 1.33, 1.84], [5.33, 4.42, 6.94], [6.31, 1.75, 1.75], [0.97, 2.07, 4.57], [7.15, 2.92, 8.6], [4.42, 3.12, 11.09], [3.76, 1.65, 5.43], [10.96, 0.35, 6.38], [6.31, 3.21, 4.48], [1.13, 8.23, 8.74], [10.71, 4.43, 4.98], [0.82, 9.55, 4.76], [8.75, 2.27, 6.03], [9.89, 10.54, 0.43], [11.2, 7.25, 6.28], [4.17, 9.77, 11.09], [11.48, 8.41, 2.06], [8.19, 7.6, 5.91], [7.17, 5.98, 3.64], [6.31, 7.06, 8.29], [6.26, 8.67, 3.91], [6.79, 10.23, 1.18], [0.02, 11.09, 9.27], [3.86, 10.21, 5.26], [2.02, 7.49, 11.48], [1.99, 4.46, 10.75], [8.01, 3.01, 11.34], [10.69, 3.87, 0.43], [3.97, 9.09, 8.2], [6.62, 5.11, 10.21], [9.74, 5.91, 2.44]], "Ti": [[3.45, 2.95, 8.21], [2.46, 0.95, 11.11]]}}, "density": {"method": "The volume that VASP's r²SCAN+rVV10 gave after the learned potential's quench.", "known_error": "It was 4% from the measured density (root mean square) in 45 oxide glasses and dense films.", "g_per_cm3": 2.2}, "thermal_conductivity": {"method": "Calculated by the harmonic theory of Allen and Feldman, in r²SCAN+rVV10 without spin, by our plane-wave PAW DFT code. That relaxed the cell's atoms again at its volume, to 0.003 eV/Å, and found its force constants by perturbation theory, at 500 eV and Γ. They were interpolated to 4×4×4 wavevectors, with the long-ranged forces of the Born charges. A mode's diffusivity sums its couplings to the others by the heat flux, and we gave that sum's delta function a Gaussian's standard deviation of 1.5 meV, which is four spacings of the lower half of the modes. The modes have Bose–Einstein statistics, and the structure is frozen at every temperature. Anharmonicity, the long free paths of sound waves, any electrons' heat and a film's interfaces are left out.", "known_error": "It usually reads low, and it failed its check on films. For about 55 bulk oxide glasses at room temperature, it gave a median 0.8 of the measured value, and 0.65 to 1.1 for eight in ten. About a quarter of those were measured as diffusivities, which we multiplied by our own heat capacities. For 19 oxide and nitride films the median was 0.8 too, but that range was 0.5 to 1.6, and it predicted the changes between one laboratory's films no better than assuming none. In–Zn and In–Ga–Zn oxides read 0.45 to 0.75, and no oxide of Hf or Zr could be checked. Other temperatures are nearly unchecked, and the cold values can be much lower still, as Si₃N₄'s was at 100 K.", "cautions": ["Some of these results are doubtful; see the notes after them."], "at_300_k_w_per_m_k": 0.947, "along_x_y_and_z_at_300_k_w_per_m_k": [0.932, 0.935, 0.975], "by_temperature_w_per_m_k": {"100 K": 0.488, "150 K": 0.67, "200 K": 0.795, "250 K": 0.882, "300 K": 0.947, "400 K": 1.03, "500 K": 1.09, "600 K": 1.12}, "notes_on_the_results": {"cautions": ["In this cell, some interpolated modes away from Γ are imaginary, and are left out."]}}, "dielectric_response": {"method": "Perturbation theory in r²SCAN+rVV10 by our DFT code, on a shifted 2×2×2 mesh, with the ions' part from the harmonic modes at Γ. One soft mode can dominate that part in a cell.", "known_error": "These weren't themselves checked against measurements. In 356 oxide cells both constants were a median 2% above those of a method in VASP, whose static constant erred by about 25% against measured oxides. That one was 1.6 to 1.8 times too high for five of nine films with much La or Zr, and only 0.4 to 0.6 of the four highest measured constants, those of Nb₂O₅, SrTa₂O₆, LaLuO₃ and a bismuth borate.", "electronic_dielectric_constant": 2.19, "static_dielectric_constant": 4.18, "mean_born_charges_e": {"O": -1.65, "Si": 3.27, "Ti": 3.58}}, "run_times": ["r²SCAN+rVV10 relaxation, perturbation theory with a field and Allen–Feldman sums in our DFT code (99 atoms): 415 s on 16 vCPUs (AMD EPYC)."]}